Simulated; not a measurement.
{"what": "Modifying a surface, as before an etch: added Br, on bare Nb(110)", "coverage": "9 Br atoms in the cell, which is 9.8 per nm², or 3/4 for each (1×1) cell of the unreconstructed face", "series": "The coverage changes, through 1, 3, 4, 6, 9 and 12 in the cell.", "method": "Plane-wave PAW DFT in our DFT code, with a smooth cutoff centred on 570 eV, a shifted 3×4 mesh, a dipole correction, and Gaussian smearing of 0.2 eV, extrapolated to zero. Slabs and gases were relaxed in r²SCAN+rVV10. RPBE and rev-vdW-DF2 are single points on the r²SCAN+rVV10 structures and lattice, and of those only rev-vdW-DF2 has dispersion. The cell keeps the untreated lattice, so a modified layer can be strained. Energies have no zero-point, thermal or spin–orbit terms, and none is a barrier. Each slab's energy had a search for lower electronic states, spin-polarised ones included. Each gas is the lowest of a few shapes, in each functional's own lowest spin, which needn't be the measured ground state.", "starting_surface": "Nb₆₀, over 92.1 Å². The slab was cut from the bulk crystal, with 5 atomic layers. The lowest 2 are held at the bulk's places.", "search": "Basin hopping with short anneals, on the learned potentials PET-MAD-XS and PET-MAD-S (1.6), which have no spin, tried 13,055 structures, with the added atoms on the surface, in its bonds and beneath it. The lowest structures at a lower coverage (repeated at other sites), at a neighbouring coverage (after a further search) and with other added elements were also tried here, first on a learned potential. The surface's own atoms could move, but none was added or lost. A structure didn't count if a molecule had come off, if two like added atoms had bonded, if one lay among the held atoms, or if it stood over 6 Å above the starting top. DFT calculated 17 of them and relaxed 8, with PET-MAD-S choosing the optimiser's steps. DFT ranked them without spin, apart from the few that had a search for lower states, and then tried 3 of the others again with spin. The lowest in this cell needn't be the real surface's form, nor one that it can reach.", "known_errors": "This kind's check against measurements passed for structures, and missed for energies and levels. In r²SCAN+rVV10, 25 bond lengths of adatoms on metals, Si and Ge were off by a mean 1.3% (0.03 Å), and the commonest site was right in all 30 layers, though for I on Ni(100) the lowest structure was a rebuilt one, and not the measured overlayer. It overbound H, O, Cl and I on metals by a mean 12% of the bond to the free atom (0.41 eV in 14 cases, against a mark of 8%), and by 28% in the four with a halogen. On those 14, rev-vdW-DF2 erred by 12% and RPBE by 5%. They take the lowest calculated coverage, which can be below the measured one. In r²SCAN+rVV10, eight changes of a work function, ionisation energy or electron affinity were off by a mean 38% (0.51 eV, against a mark of 25%), and 11 of 12 measured signs were right. The largest error was 87% (2.6 eV), for O on diamond, where the search found a rebuilt layer that the real surface needn't have. Against nine measured enthalpies of reactions among main-group gases, the bare electronic energies were off by a mean 2% (0.16 eV) in r²SCAN+rVV10, 8% in RPBE, 5% in rev-vdW-DF2 and 2% in HSE06. Against four of tungsten's fluorides, which also lack spin–orbit coupling, r²SCAN+rVV10 overbound by a mean 7% (0.9 eV). Removal energies haven't been checked against measurements, and aren't etch rates. They can jump by several eV between coverages, with how well the hole heals. Of about 1,600 whose remaining atoms another calculation also reached, a fifth were over 10% lower with the rest in its lowest known form. RPBE's removal energies can be far below the others'. In one test each on Si, TiN and HfO₂, relaxing the slabs in RPBE at its own volume raised them by 1, 5 and 19% (up to 0.65 eV), which closed under a fifth of that difference. A second search, twice as hard and from another seed, ended over 0.05 eV a cell above or below the first in 3 of 78 plain overlayers, and in 33 of 76 rebuilt layers. Those 33 differed by a median 3% of the mean reaction energy (0.04 eV), and four by over 10%. On the same structures and one k-point, VASP differed from our DFT code by a mean 0.7% in both 173 reaction energies (0.01 eV) and 100 removal energies (0.03 eV).", "lowest_structure_in_r²SCAN+rVV10": "The added atoms lie on the surface, and break none of its back bonds. DFT also reached a lower structure, which doesn't count, as Br had come off it. The lowest that doesn't count lies 0.42 eV a cell below this one (2% of the first reaction's size).", "reaction_energies_eV (negative is downhill)": [{"reaction": "1/2 Br₂(g) → Br(surface)", "mean_from_the_starting_surface": {"r²SCAN+rVV10": -2.86, "RPBE": -1.95, "rev-vdW-DF2": -2.54}, "methods_on_its_sign": "they agree", "mean_from_6_to_9_in_the_cell": {"r²SCAN+rVV10": -1.8, "RPBE": -0.73, "rev-vdW-DF2": -1.51}}, {"reaction": "Br(g) → Br(surface)", "mean_from_the_starting_surface": {"r²SCAN+rVV10": -4.02, "RPBE": -3.06, "rev-vdW-DF2": -3.78}, "methods_on_its_sign": "they agree"}, {"reaction": "HBr(g) → Br(surface) + 1/2 H₂(g)", "mean_from_the_starting_surface": {"r²SCAN+rVV10": -2.33, "RPBE": -1.47, "rev-vdW-DF2": -2.1}, "methods_on_its_sign": "they agree"}], "taking_off_an_atom": {"about": "The energy to take one atom of the surface into the gas, alone or with ligands from within 5 Å. PET-MAD-S ranked up to 12 unlike atoms that have enough within that reach, mostly with only their own and the nearest others, and DFT relaxed what the easiest of those left behind. That had no further search, so each value is an upper bound on its reaction's energy in this cell. A lone atom was taken from a modified site. Bonds and moves are net changes, since a like atom can drop into the hole. Only these products were tried.", "from_this_surface": [{"leaves_as": "Nb(g)", "its_unpaired_electrons_in_r²SCAN+rVV10": 5, "energy_eV": {"r²SCAN+rVV10": 6.45, "RPBE": 5.8, "rev-vdW-DF2": 6.99}, "methods_on_the_sign": "they agree", "bonds_cut": {"Nb–Nb": 6, "Nb–Br": 2}, "net_bonds_gained_by_the_rest": {"Nb–Br": 2}, "atoms_tried": 8, "largest_move_of_the_rest_Å": 2.45}, {"leaves_as": "NbBr₃(g)", "its_unpaired_electrons_in_r²SCAN+rVV10": 2, "energy_eV": {"r²SCAN+rVV10": 4.59, "RPBE": 1.29, "rev-vdW-DF2": 4.34}, "methods_on_the_sign": "they agree", "bonds_cut": {"Nb–Nb": 6, "Nb–Br": 10}, "net_bonds_gained_by_the_rest": {"Nb–Br": -1}, "its_ligands": "It had 3 of its 3 ligands, but by the net change it left 1 of those behind, and took 1 from other atoms.", "atoms_tried": 9, "largest_move_of_the_rest_Å": 1.78, "with_the_rest_in_its_lowest_known_form": {"about": "Another calculation reached a lower structure of the remaining atoms, by taking Nb off the surface with added Br (6 in the cell). Getting there from this one may take several hops, which weren't calculated.", "energy_eV": {"r²SCAN+rVV10": 4.42, "RPBE": 1.16, "rev-vdW-DF2": 4.21}}}, {"leaves_as": "NbBr₅(g)", "its_unpaired_electrons_in_r²SCAN+rVV10": 0, "energy_eV": {"r²SCAN+rVV10": 6.98, "RPBE": 2.7, "rev-vdW-DF2": 6.16}, "methods_on_the_sign": "they agree", "bonds_cut": {"Nb–Nb": 6, "Nb–Br": 14}, "its_ligands": "It had 3 of its 5 ligands, and took 2 from other atoms.", "atoms_tried": 9, "largest_move_of_the_rest_Å": 1.33, "with_the_rest_in_its_lowest_known_form": {"about": "Another calculation reached a lower structure of the remaining atoms, by taking Nb off the surface with added Br (4 in the cell). Getting there from this one may take several hops, which weren't calculated.", "energy_eV": {"r²SCAN+rVV10": 6.46, "RPBE": 2.11, "rev-vdW-DF2": 5.61}}}], "from_the_starting_surface": [{"leaves_as": "Nb(g)", "its_unpaired_electrons_in_r²SCAN+rVV10": 5, "energy_eV": {"r²SCAN+rVV10": 8.08, "RPBE": 7.62, "rev-vdW-DF2": 8.63}, "methods_on_the_sign": "they agree", "bonds_cut": {"Nb–Nb": 6}, "atoms_tried": 2, "largest_move_of_the_rest_Å": 0.13}]}, "the_modified_layer": {"about": "All in r²SCAN+rVV10, as means over each group. For the surface's own atoms, two numbers are the values before and after the modification. Bonds are judged by distance. A back bond joins two of the starting surface's atoms, other than H and terminal groups, and counts as broken once it's 25% longer or another atom has gone into it. ICOHP (more negative for a stronger covalent bond, and not a bond energy) and the bond order ICOBI come from our DFT code's own, still provisional projection, and compare only between bonds of the same elements. Bader's charges are left out where their basins are in doubt. Löwdin's depend on the projection, and show only trends.", "added_atoms": [{"atoms": "4 Br, bonded to 3 Nb", "height_over_those_Å": 2.05, "Bader_charge_e": -0.59, "Löwdin_charge_e": -0.15, "Br–Nb": {"length_Å": 2.687, "range_Å": [2.66, 2.74], "ICOHP_eV": -2.16, "ICOBI": 0.34}}, {"atoms": "3 Br, bonded to 4 Nb", "height_over_those_Å": 1.88, "Bader_charge_e": -0.58, "Löwdin_charge_e": -0.1, "Br–Nb": {"length_Å": 2.778, "range_Å": [2.52, 2.92], "ICOHP_eV": -1.72, "ICOBI": 0.26}}, {"atoms": "2 Br, bonded to 3 Nb", "height_over_those_Å": 2.12, "Bader_charge_e": -0.59, "Löwdin_charge_e": -0.21, "Br–Nb": {"length_Å": 2.767, "range_Å": [2.66, 2.83], "ICOHP_eV": -1.85, "ICOBI": 0.31}}], "lowest_and_highest_added_atom_over_the_starting_top_Å": [1.9, 2.34], "mean_distance_to_the_nearest_like_added_atom_Å": {"Br": 3.11}, "the_surface's_atoms": [{"atoms": "1 Nb, bonded to 1 Br of the added atoms", "rise_Å": -0.08, "Bader_charge_e": [-0.1, 0.17], "change_of_Löwdin_charge_e": 0.16, "back_bonds_an_atom": {"before": 6.0, "kept": 6.0}, "kept_back_bonds": {"to": "Nb", "length_Å": [2.827, 2.826], "ICOHP_eV": [-2.13, -2.04], "ICOBI": [0.603, 0.555]}}, {"atoms": "4 Nb, bonded to 2 Br of the added atoms", "rise_Å": -0.06, "Bader_charge_e": [-0.1, 0.31], "change_of_Löwdin_charge_e": 0.19, "back_bonds_an_atom": {"before": 6.0, "kept": 6.0, "new": {"Nb": 0.5}}, "kept_back_bonds": {"to": "Nb", "length_Å": [2.827, 2.833], "ICOHP_eV": [-2.13, -1.97], "ICOBI": [0.602, 0.529]}}, {"atoms": "7 Nb, bonded to 3 Br of the added atoms", "rise_Å": 0.2, "Bader_charge_e": [-0.1, 0.42], "change_of_Löwdin_charge_e": 0.19, "back_bonds_an_atom": {"before": 6.0, "kept": 6.0}, "kept_back_bonds": {"to": "Nb", "length_Å": [2.827, 2.889], "ICOHP_eV": [-2.13, -1.81], "ICOBI": [0.602, 0.5]}}], "broken_back_bonds_in_the_cell": 0}, "levels_eV": {"work_function_before_and_after": {"r²SCAN+rVV10": [4.69, 4.04], "RPBE": [4.38, 3.79], "rev-vdW-DF2": [4.72, 4.12]}, "its_change": {"r²SCAN+rVV10": -0.66, "RPBE": -0.6, "rev-vdW-DF2": -0.6}}, "other_structures": {"others_that_r²SCAN+rVV10_relaxed_to_within_0.01_to_0.2_eV_a_cell": 1, "some_with_other_sites_or_bonds (which needn't be the next lowest)": [{"r²SCAN+rVV10_energy_above_this_one_eV_a_cell": 0.08, "added_atoms": "8 Br bonded to 3 Nb; 1 Br bonded to 4 Nb. Broken bonds of the surface's own: 0."}, {"r²SCAN+rVV10_energy_above_this_one_eV_a_cell": 1.32, "added_atoms": "4 Br bonded to 3 Nb; 3 Br bonded to 4 Nb; 1 Br bonded to 1 Nb; 1 Br bonded to 2 Nb. Broken bonds of the surface's own: 5. New ones: 1."}]}, "structure": {"about": "Relaxed in r²SCAN+rVV10, in Cartesian Å, and without its 36 deepest atoms.", "cell": [[10.925, 0.0, 0.0], [-3.973, 8.427, 0.0], [0.0, 0.0, 29.0]], "added": ["Br 8.95 3.76 13.56", "Br 10.58 0.30 13.56", "Br 3.21 0.74 13.43", "Br 0.63 6.22 13.43", "Br 6.18 2.17 13.41", "Br 3.62 7.61 13.41", "Br 0.87 2.98 13.17", "Br 3.59 4.27 13.15", "Br 6.48 5.63 13.12"], "others": ["Nb 9.85 2.07 11.48", "Nb 1.45 0.70 11.44", "Nb -0.52 4.89 11.44", "Nb 5.44 7.70 11.41", "Nb 7.41 3.51 11.41", "Nb 4.44 2.10 11.39", "Nb 2.45 6.30 11.39", "Nb -0.06 7.70 11.31", "Nb 6.92 0.69 11.30", "Nb -2.89 6.36 11.14", "Nb 4.96 4.91 11.02", "Nb 2.04 3.54 11.01", "Nb 8.42 1.40 9.04", "Nb 10.91 0.01 9.01", "Nb 8.94 4.19 9.01", "Nb 1.48 8.43 9.00", "Nb 0.44 2.78 8.98", "Nb 2.97 1.39 8.97", "Nb 0.98 5.62 8.97", "Nb -1.47 7.03 8.96", "Nb 3.96 7.05 8.96", "Nb 5.97 2.78 8.96", "Nb 6.50 5.64 8.93", "Nb 3.48 4.22 8.84"]}, "run_times": ["r²SCAN+rVV10 relaxation of the starting surface in our DFT code, with other functionals' single points (60 atoms): 4,044 s on 16 vCPUs (Intel Xeon).", "r²SCAN+rVV10 relaxations of a gas in our DFT code, with other functionals' single points, 7 runs (1 to 6 atoms): 29 to 966 s each on 8 vCPUs (AMD EPYC, AMD EPYC 9755).", "relaxations with the treatment undone, on the learned potential PET-MAD-S (1.6): 20 s on 32 vCPUs (Intel Xeon 6975P-C).", "r²SCAN+rVV10 relaxations of the surfaces that products leave behind, in our DFT code, with other functionals' single points, 2 runs (59 to 63 atoms): 915 to 5,312 s each on 32 vCPUs (AMD EPYC, Intel Xeon 6975P-C).", "basin hopping on the learned potentials PET-MAD-XS and PET-MAD-S (1.6), 3 runs (69 atoms): 609 to 1,011 s each on 16 vCPUs (AMD EPYC, Intel Xeon).", "r²SCAN+rVV10 relaxations of a coverage's candidates in our DFT code, with other functionals' single points, 3 runs (69 atoms): 441 to 9,927 s each on 32 vCPUs (AMD EPYC 9755, Intel Xeon).", "relaxations with a learned potential, and not DFT, 3 runs (69 atoms): 2 to 3 s each on one shared H100."]}